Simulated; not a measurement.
{"formula": "TaMoTe4", "space_group": "Pmn2_1", "property": "band gap", "method": {"name": "HSE06, without phonons or spin–orbit coupling, but for the values that name the coupling", "program": "dft", "known_error": "In our tests HSE06 closed several narrow gaps, of up to 0.3 eV, and an optical one of 0.75 eV. A zero can also be false where the real crystal has a lower symmetry."}, "notes": ["The calculation keeps the crystal's symmetry, so it could miss a gap that needs orbitals or charges to order, or atoms to pair."], "values": {"band_gap_eV": 0.0, "band_gap_with_spin_orbit_eV": 0.0}, "structure": {"cell": {"a": 3.545, "b": 6.506, "c": 13.557}, "sites": [["Ta", "2a", 0, 0.0644, 0], ["Mo", "2a", 0, 0.5756, 0.4866], ["Te", "2a", 0, 0.1884, 0.3906], ["Te", "2a", 0, 0.3279, 0.8417], ["Te", "2a", 0, 0.6673, 0.0964], ["Te", "2a", 0, 0.8332, 0.6469]], "relaxed_in": "r²SCAN+rVV10", "starting_structure": "a calculated one, made by putting other elements into a structure from the Materials Project or the Crystallography Open Database and relaxing it with the learned potential PET-OMat"}, "ground_state": {"method": "r²SCAN+rVV10", "program": "dft", "energy_above_hull_meV_per_atom": 6, "band_gap_eV": 0.0, "band_gap_with_spin_orbit_eV": 0.0, "magnetic_order": "none"}, "notes_on_the_results": {"notes": ["When HSE06 is made self-consistent with spin–orbit coupling, there is still no gap."]}, "run_times": {"this_property": ["HSE06 single point with band energies (12 atoms, 64 k-points, bands at 3 k-points): 2.8 min on 16 vCPUs (AMD EPYC).", "HSE06 single point (12 atoms, 64 k-points): 5.7 min on 16 vCPUs (AMD EPYC).", "r²SCAN+SOC single point with band energies (12 atoms, 100 k-points, with a search for the band edges over many further k-points): 31 s on 16 vCPUs (AMD EPYC).", "HSE06+SOC single point with band energies (12 atoms, 64 k-points, bands at 1 k-point): 5.5 min on 32 vCPUs (AMD EPYC).", "r²SCAN single point (12 atoms, 30 k-points): 14 s on 4 vCPUs (AMD EPYC).", "r²SCAN single point (12 atoms, 288 k-points): 15 s on 16 vCPUs (AMD EPYC).", "r²SCAN single point with band energies (12 atoms, 144 k-points, bands at 156 k-points): 34 s on 16 vCPUs (AMD EPYC).", "Together these used 5.5 vCPU-hours."]}}